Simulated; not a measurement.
{"formula": "CeCr2IO8", "space_group": "Cmmm", "property": "Bader charges", "method": {"name": "r²SCAN, with Bader's analysis of the density", "program": "our DFT code", "known_error": "In our tests on over 100 crystals, our DFT code's and VASP's mean charges of an element differed by 0.01 e in the median, and by about 0.3 e at most, in perchlorates, where our DFT code's match a calculation with all the electrons."}, "notes": ["A Bader charge is not an oxidation state: in a salt it's usually smaller, and in an alloy it also counts how the atoms share the space.", "Our own script averages the atoms' charges, and gives any maximum of the density on a bond between two like atoms of a non-metal or metalloid to those atoms.", "Electrons between the atoms, as in an electride, count as an atom's unless the density has a maximum there.", "The values leave out spin–orbit coupling.", "The remaining notes are on the crystal's structure and ground state.", "r²SCAN leaves the 4f electron of trivalent Ce at the Fermi level, which can make an insulator a metal. A partly filled 4f shell has several states in r²SCAN, and a calculation can end in one that is up to 0.1 eV per atom above the lowest.", "Without a U, r²SCAN can turn an insulating oxide or halide with moments into a metal.", "r²SCAN can give a metal moments that are too large, or that the real one lacks, and can choose the wrong order."], "caution": "The crystal's structure or ground state is in some doubt; see the notes after the results.", "values": {"mean_charges_e": {"Ce": 2.4, "Cr": 1.9, "I": 3.04, "O": -1.16}, "mean_basin_volumes_Å3": {"Ce": 15.2, "Cr": 8.3, "I": 10.8, "O": 12.5}}, "structure": {"cell": {"a": 6.591, "b": 6.571, "c": 6.601}, "sites": [["Ce", "2a", 0, 0, 0], ["Cr", "4l", 0, 0.5, 0.2549], ["I", "2d", 0, 0, 0.5], ["O", "4g", 0.3244, 0, 0], ["O", "4h", 0.308, 0, 0.5], ["O", "8n", 0, 0.2021, 0.2769]], "relaxed_in": "r²SCAN", "starting_structure": "a calculated one from the Alexandria database"}, "ground_state": {"method": "r²SCAN", "program": "our DFT code", "energy_above_hull_meV_per_atom": 244, "magnetic_order": "antiferromagnetic", "kind_of_order_is_decided_in_this_method": false}, "notes_on_the_results": {"notes": ["The remaining notes are on the crystal's structure and ground state.", "The magnetic order is undecided, since the lowest states are too close to rank with confidence.", "The ground state's Fermi level lies about 0.6 eV below a gap of about 0.6 eV, with 2 holes between them for every 24 atoms."]}, "run_times": {"this_property": ["Our DFT code, r²SCAN single point with Bader charges (24 atoms, 384 k-points, spin-polarised): 32 s on 16 vCPUs (AMD EPYC)."]}}